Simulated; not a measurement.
{"material": "amorphous SiO₂/largely crystalline HfO₂ with an oxide layer of 75% Ac and 25% Y", "family": "dipole layers between amorphous silica and largely crystalline hafnia", "design": {"dopant": "Y", "codopant": "Ac", "share": 75}, "added_cations_1e14_per_cm2": {"Ac": 5.44, "Y": 1.81}, "method": "Learned potentials made this structure. NEP89 quenched the two films, and PET-MAD relaxed them, and then, with every mass set to 25 u, melted the middle of the stack at 5000 K, held it at 3200 K for 4.5 ps, cooled it to 1400 K in 9 ps and then to 100 K, and relaxed it. r²SCAN at 500 eV (PAW, Γ point, dipole correction) then relaxed it for up to 12 steps, towards 0.12 eV/Å. Atoms tagged 0 stayed where the potentials put them, and those tagged 2 moved as one body. The undoped stacks' and crystalline oxides' values were calculated beforehand in the DFT code, with the same PAW files. A threshold shift is the vacuum step of a blank, which is the same stack with a layer of HfO₂, less this stack's.", "check_against_measurements": "This method missed its check: for six elements, differences between mean shifts were 0.32 V off, where 0.25 was allowed and predicting no change gives 0.44. That supports a large change's direction, and not its size. The other quantities are unchecked. No measured shift was compared for Ac. Measured with Y alone, in other stacks: −0.14 V for 0.1 nm of its oxide, and −0.22 V for 0.7 nm (Zheng et al., IEEE Transactions on Electron Devices, 2022).", "limits": "There is no silicon channel, gate metal or fixed charge, and the layer was put at the interface by hand. The potentials have no explicit long-range electrostatics. PET-MAD's energies favour large dipoles more than r²SCAN's do, so it probably exaggerates differences between layers. The slab's free faces can set its gap. The melt's height is fixed by an assumed volume for each oxide, which the added thickness mostly repeats.", "note": "This is one small glass. Its step scatters from glass to glass by 0.6 to 1.2 V, depending on the layer, so only the mean of many is a prediction. A state's shares are as the DFT code divides it among the atoms, and another division would give other shares.", "zero_of_the_shifts": "The blank only adds HfO₂ to HfO₂, which should shift nothing, yet its vacuum step lies 0.26 ± 0.05 V from that of the stack with no layer, for an unknown cause. So the zero of these shifts is unsure by about that much, and those from the blank were mostly more negative than the measured ones.", "threshold_shift_of_all_cells_V": {"mean": -0.555, "standard_error": 0.07, "cells": 128, "mean_from_the_stack_with_no_layer": -0.291}, "r2SCAN": {"vacuum_step_hafnia_less_silica_eV": -1.82, "slab_gap_eV": 3.913, "highest_filled_state_shares": {"Si": 0.01, "O": 0.93, "Hf": 0.01, "Y": 0.01, "Ac": 0.04}, "lowest_empty_state_shares": {"Si": 0.0, "O": 0.39, "Hf": 0.59, "Y": 0.0, "Ac": 0.02}, "threshold_shift_V": -0.582, "largest_force_left_eV_per_angstrom": 0.077, "dopants": {"Ac": {"effective_coordination_number": 5.82, "oxygen_bond_angstrom": 2.559, "share_of_its_oxygens_on_Si": 0.4, "share_of_its_oxygens_on_Hf": 0.63}, "Y": {"effective_coordination_number": 5.78, "oxygen_bond_angstrom": 2.281, "share_of_its_oxygens_on_Si": 0.73, "share_of_its_oxygens_on_Hf": 0.18}}, "Si_O_Si_bridges": 41, "oxygens_on_one_Si": 14, "O_O_bonds": 0}, "structure_from_the_learned_potentials": {"cell_angstrom": [10.5, 10.5, 30.0], "elements": "Si O O O O O Si Si Si O O Si O O O O Si O Si O O Si Si O O O Si O O Si O O Si Si O Si O Si O O Si Si Si O O O O O Si O O O O O O O O O Si O O O Si O Si O Si O O O Si O Hf Hf Hf O O O O O O O O O O O O Hf Hf Hf O O Hf Hf Hf O Hf Hf O Hf Hf O O O O O Hf O O O Hf Hf O Hf O O O Hf O Hf O O O O O O O O Hf O O O O O O Hf Hf Hf O Hf O O O O O Y Ac O Ac O O Ac O Y Ac O O O Ac O O O O Ac", "tags": "11100010111010010101100000010100011110001100100101010010101101101001010122221122211221111112112221212121112211112111221221111222221221212221112211111111111111111111", "positions_angstrom": [[9.731, 6.055, 11.244], [9.068, 5.14, 10.08], [5.268, 9.466, 10.443], [1.648, 9.165, 5.848], [3.771, 7.743, 5.47], [7.476, 1.032, 6.111], [3.169, 2.618, 12.732], [8.667, 5.42, 8.525], [5.458, 8.593, 17.039], [2.518, 1.47, 13.632], [5.826, 3.988, 11.208], [5.131, 8.196, 6.257], [7.413, 4.492, 18.487], [7.151, 5.95, 8.405], [3.136, 3.356, 7.414], [5.631, 6.743, 11.008], [9.757, 3.975, 6.502], [9.31, 5.935, 12.765], [4.71, 3.02, 7.386], [3.951, 2.138, 11.339], [1.99, 4.274, 9.612], [0.182, 9.459, 6.464], [2.316, 7.725, 6.167], [6.136, 0.165, 8.134], [9.752, 8.157, 6.127], [8.655, 4.036, 7.691], [6.038, 0.501, 6.574], [10.142, 1.41, 13.136], [9.465, 2.635, 5.697], [2.066, 4.785, 11.146], [4.958, 1.707, 6.448], [1.26, 6.576, 5.748], [10.224, 6.617, 6.312], [4.676, 8.094, 11.092], [5.555, 5.697, 13.365], [5.283, 2.596, 10.519], [7.193, 8.48, 12.284], [5.891, 5.716, 7.416], [1.317, 1.88, 8.715], [0.708, 3.971, 7.219], [6.356, 10.403, 9.707], [5.155, 5.387, 11.795], [0.189, 0.71, 8.874], [9.818, 6.382, 7.884], [5.475, 10.199, 14.116], [0.458, 9.828, 8.04], [9.933, 0.17, 5.749], [6.357, 1.321, 10.614], [9.016, 1.282, 6.465], [1.218, 9.776, 12.58], [6.062, 6.858, 6.242], [0.097, 0.595, 10.469], [9.345, 1.273, 8.085], [4.539, 5.926, 8.307], [3.449, 7.719, 10.093], [2.402, 7.455, 7.777], [9.353, 7.618, 10.785], [9.585, 5.311, 5.574], [0.078, 0.286, 12.066], [1.912, 3.57, 12.228], [4.741, 8.423, 7.828], [4.202, 8.303, 12.61], [8.531, 8.926, 16.211], [5.104, 2.772, 8.93], [8.316, 8.794, 11.197], [5.697, 9.625, 5.751], [1.774, 3.389, 8.284], [0.889, 5.907, 11.274], [5.662, 4.224, 6.816], [5.138, 10.11, 17.548], [3.788, 7.325, 8.584], [7.782, 9.647, 9.925], [4.371, 4.473, 24.09], [7.871, 9.725, 24.108], [6.12, 1.808, 22.993], [7.871, 0.693, 22.715], [2.326, 6.983, 20.941], [0.724, 7.154, 19.003], [6.122, 8.431, 24.477], [4.372, 3.22, 22.505], [7.874, 8.475, 22.522], [2.638, 2.132, 20.871], [6.178, 4.493, 20.691], [6.118, 5.62, 24.522], [6.117, 0.374, 24.529], [1.697, 4.269, 19.342], [9.834, 9.488, 20.184], [0.783, 5.72, 20.471], [4.488, 3.179, 20.348], [1.127, 8.63, 20.397], [9.769, 4.274, 20.139], [4.371, 0.692, 22.708], [8.076, 8.204, 20.382], [0.768, 2.589, 20.12], [4.37, 9.727, 24.105], [0.87, 0.694, 22.708], [0.87, 4.474, 24.095], [7.821, 3.323, 20.255], [4.373, 8.472, 22.521], [7.725, 2.977, 16.72], [7.869, 4.472, 24.093], [7.32, 9.896, 19.688], [2.62, 0.377, 24.526], [9.736, 6.998, 20.975], [1.539, 5.835, 16.856], [4.314, 4.786, 19.019], [2.622, 7.063, 23.002], [9.617, 3.181, 24.468], [7.827, 2.026, 18.621], [4.283, 5.278, 16.266], [6.095, 5.96, 19.236], [4.118, 1.376, 16.882], [9.624, 8.433, 24.478], [9.053, 0.474, 19.038], [2.637, 2.833, 16.635], [5.612, 2.51, 16.083], [7.871, 5.948, 22.71], [9.62, 1.811, 22.997], [4.318, 3.331, 13.611], [9.622, 7.064, 23.003], [2.622, 5.621, 24.523], [0.358, 1.42, 18.62], [8.474, 9.418, 14.672], [9.566, 7.669, 16.12], [7.857, 7.029, 18.814], [2.622, 3.181, 24.46], [0.866, 3.221, 22.511], [9.622, 0.376, 24.53], [2.621, 1.81, 22.991], [7.87, 3.221, 22.508], [1.791, 8.339, 14.83], [9.62, 5.621, 24.523], [0.872, 5.946, 22.709], [4.29, 1.859, 18.805], [0.871, 8.471, 22.521], [2.879, 4.585, 17.495], [0.871, 9.728, 24.104], [6.121, 7.063, 23.001], [6.119, 3.179, 24.462], [5.36, 4.348, 14.983], [6.242, 7.304, 20.824], [6.068, 1.94, 20.84], [4.372, 5.946, 22.704], [2.621, 8.433, 24.475], [9.703, 3.498, 16.682], [5.963, 8.052, 13.998], [2.265, 8.208, 17.025], [5.098, 7.634, 18.308], [9.544, 5.72, 17.507], [8.351, 1.65, 15.42], [3.549, 5.332, 11.504], [10.363, 7.905, 13.704], [7.224, 4.594, 15.64], [3.141, 9.862, 13.922], [7.424, 0.798, 13.471], [2.701, 0.158, 16.108], [9.199, 9.842, 12.106], [6.98, 8.383, 16.449], [0.478, 1.799, 15.482], [2.541, 9.53, 19.464], [9.107, 9.98, 17.281], [9.439, 1.817, 20.812], [4.494, 8.195, 15.798], [4.878, 10.014, 20.105]]}, "structure_after_r2SCAN": {"cell_angstrom": [10.5, 10.5, 30.0], "elements": "Si O O O O O Si Si Si O O Si O O O O Si O Si O O Si Si O O O Si O O Si O O Si Si O Si O Si O O Si Si Si O O O O O Si O O O O O O O O O Si O O O Si O Si O Si O O O Si O Hf Hf Hf O O O O O O O O O O O O Hf Hf Hf O O Hf Hf Hf O Hf Hf O Hf Hf O O O O O Hf O O O Hf Hf O Hf O O O Hf O Hf O O O O O O O O Hf O O O O O O Hf Hf Hf O Hf O O O O O Y Ac O Ac O O Ac O Y Ac O O O Ac O O O O Ac", "tags": "11100010111010010101100000010100011110001100100101010010101101101001010122221122211221111112112221212121112211112111221221111222221221212221112211111111111111111111", "positions_angstrom": [[9.691, 5.914, 11.236], [9.077, 5.026, 10.043], [5.331, 9.394, 10.376], [1.648, 9.165, 5.848], [3.771, 7.743, 5.47], [7.476, 1.032, 6.111], [3.193, 2.503, 12.708], [8.667, 5.42, 8.525], [5.567, 8.292, 16.976], [2.596, 1.322, 13.59], [5.837, 3.916, 11.209], [5.131, 8.196, 6.257], [7.394, 4.139, 18.43], [7.151, 5.95, 8.405], [3.136, 3.356, 7.414], [5.669, 6.624, 10.958], [9.757, 3.975, 6.502], [9.199, 5.788, 12.73], [4.71, 3.02, 7.386], [3.992, 2.037, 11.316], [1.995, 4.28, 9.605], [0.182, 9.459, 6.464], [2.316, 7.725, 6.167], [6.136, 0.165, 8.134], [9.752, 8.157, 6.127], [8.655, 4.036, 7.691], [6.038, 0.501, 6.574], [10.153, 1.247, 13.146], [9.465, 2.635, 5.697], [2.079, 4.714, 11.164], [4.958, 1.707, 6.448], [1.26, 6.576, 5.748], [10.224, 6.617, 6.312], [4.781, 8.017, 11.059], [5.608, 5.607, 13.361], [5.308, 2.534, 10.504], [7.155, 8.465, 12.117], [5.891, 5.716, 7.416], [1.317, 1.88, 8.715], [0.708, 3.971, 7.219], [6.415, 10.352, 9.678], [5.168, 5.313, 11.802], [0.189, 0.71, 8.874], [9.818, 6.382, 7.884], [5.481, 10.091, 14.152], [0.458, 9.828, 8.04], [9.933, 0.17, 5.749], [6.404, 1.272, 10.575], [9.016, 1.282, 6.465], [1.277, 9.67, 12.488], [6.062, 6.858, 6.242], [0.104, 0.581, 10.463], [9.345, 1.273, 8.085], [4.539, 5.926, 8.307], [3.495, 7.69, 10.104], [2.402, 7.455, 7.777], [9.353, 7.485, 10.751], [9.585, 5.311, 5.574], [0.115, 0.18, 12.039], [1.942, 3.451, 12.183], [4.741, 8.423, 7.828], [4.331, 8.209, 12.574], [8.588, 8.729, 16.063], [5.104, 2.772, 8.93], [8.351, 8.713, 11.103], [5.697, 9.625, 5.751], [1.774, 3.389, 8.284], [0.861, 5.795, 11.347], [5.662, 4.224, 6.816], [5.213, 9.819, 17.43], [3.788, 7.325, 8.584], [7.857, 9.595, 9.823], [4.343, 4.064, 23.972], [7.843, 9.316, 23.99], [6.093, 1.399, 22.876], [7.843, 0.284, 22.598], [2.283, 6.566, 20.835], [0.698, 6.753, 18.867], [6.094, 8.022, 24.36], [4.344, 2.81, 22.388], [7.846, 8.065, 22.405], [2.63, 1.692, 20.764], [6.152, 4.106, 20.604], [6.091, 5.211, 24.405], [6.09, -0.035, 24.412], [1.723, 3.859, 19.279], [9.827, 9.081, 19.989], [0.731, 5.333, 20.304], [4.463, 2.806, 20.224], [1.112, 8.215, 20.243], [9.759, 3.863, 20.065], [4.343, 0.283, 22.59], [8.065, 7.828, 20.261], [0.759, 2.201, 20.025], [4.342, 9.318, 23.987], [0.842, 0.284, 22.591], [0.843, 4.065, 23.978], [7.805, 2.966, 20.143], [4.345, 8.063, 22.404], [7.658, 2.693, 16.679], [7.841, 4.063, 23.976], [7.323, 9.521, 19.551], [2.593, -0.032, 24.408], [9.705, 6.62, 20.867], [1.472, 5.392, 16.747], [4.296, 4.439, 18.935], [2.594, 6.653, 22.885], [9.589, 2.772, 24.351], [7.778, 1.668, 18.536], [4.218, 5.065, 16.259], [6.066, 5.598, 19.152], [4.169, 1.054, 16.719], [9.596, 8.024, 24.361], [9.022, 0.126, 18.936], [2.641, 2.471, 16.562], [5.594, 2.351, 15.995], [7.843, 5.539, 22.592], [9.592, 1.402, 22.88], [4.308, 3.279, 13.579], [9.594, 6.655, 22.886], [2.595, 5.212, 24.405], [0.345, 1.075, 18.509], [8.346, 9.12, 14.516], [9.728, 7.569, 15.988], [7.841, 6.655, 18.72], [2.594, 2.772, 24.343], [0.838, 2.811, 22.394], [9.594, -0.033, 24.412], [2.593, 1.401, 22.874], [7.842, 2.812, 22.39], [1.94, 8.044, 14.635], [9.593, 5.212, 24.406], [0.844, 5.536, 22.592], [4.292, 1.522, 18.664], [0.843, 8.062, 22.404], [2.834, 4.207, 17.42], [0.843, 9.318, 23.986], [6.094, 6.654, 22.884], [6.092, 2.77, 24.345], [5.375, 4.241, 14.968], [6.239, 6.905, 20.737], [6.022, 1.543, 20.741], [4.344, 5.537, 22.587], [2.593, 8.024, 24.358], [9.64, 3.174, 16.718], [6.104, 7.975, 13.954], [2.407, 7.753, 16.834], [5.137, 7.344, 18.231], [9.439, 5.476, 17.207], [8.289, 1.416, 15.351], [3.552, 5.286, 11.534], [10.462, 7.739, 13.541], [7.248, 4.435, 15.676], [3.188, 9.698, 13.827], [7.435, 0.672, 13.357], [2.76, -0.182, 16.019], [9.26, 9.701, 12.039], [7.114, 8.095, 16.463], [0.44, 1.476, 15.572], [2.518, 9.1, 19.304], [9.134, 9.869, 17.061], [9.419, 1.4, 20.705], [4.671, 7.873, 15.7], [4.848, 9.704, 19.942]]}, "run_times": ["melt and quench of 2 cells with the learned potential PET-MAD, 64 runs (164 atoms): 2,298 to 8,428 s each on 4 vCPUs (AMD EPYC, Intel Xeon).", "r²SCAN relaxation, 128 runs (164 atoms): 363 to 3,059 s each on 16 vCPUs (AMD EPYC, Intel Xeon).", "HSE06 single point, 4 runs (164 atoms): 1,008 to 1,417 s each on 16 vCPUs (AMD EPYC, Intel Xeon)."]}